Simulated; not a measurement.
{"conductor": "Al3Ti (D022)", "space_group": "I4/mmm (139)", "shape": "a free-standing (112) film", "atoms_in_the_bare_cut's_repeat": "Al15Ti5", "nominal_thickness_nm_at_r²SCAN's_lattice": 1.14, "series": ["The (112) films of Al3Ti (D022)", "Conductors' bare films of about 1.15 nm in thickness"], "about": "The ballistic conductance counts the channels that are open along the current, with the atoms at rest. It's the most that this perfect periodic structure could pass, with ideal contacts, and isn't a resistivity: a real line conducts far less once it's longer than a mean free path, and roughness can scatter its surface's states most.", "method": "Plane-wave PAW DFT in VASP, in r²SCAN, PBEsol and RPBE, at 450 eV, with the datasets Al and Ti_pv, about 15 Å of vacuum and no dipole correction. The structure is r²SCAN's, and in PBEsol and RPBE it's scaled evenly to that method's own bulk volume, without being relaxed again. The self-consistent run, which gives the work function, has a Gaussian smearing of 0.06 eV, and k-points that span 60 Å or more. In its fixed potential we took the bands and their slopes at 81 k-points in r²SCAN. Our own script then continued each level linearly across its cell of that mesh, found the chemical potential at 300 K, and averaged the number of open channels over the electrons' energies. The bulk's values are calculated likewise, along the same direction. The nominal thickness is that of a layer that holds the conductor's atoms at the bulk's mean volume for an atom. The excess energy is at 0 K, over as much of the bulk crystal as its atoms make. 1 fΩ m² is 10⁻¹⁵ Ω m², and one quantum is 77.5 µS.", "structure_found_by": "It's a flat cut through the crystal. It keeps r²SCAN's bulk lattice along its plane, in the shortest repeat. PBEsol relaxed all its atoms, both as cut and from a shaken start with no symmetry. The shaken one ended no lower, to within 7 meV, so r²SCAN then relaxed the other. Longer repeats and other packings weren't searched, so it needn't be the lowest form, and a real film might reconstruct or break up. r²SCAN's relaxation has 0.1 eV of smearing, and k-points that span 40 Å or more. With those it also tried a start with parallel moments and one with mixed signs. The cell is 0.006 eV lower with moments, so it was relaxed again with them, and the other methods start from those. Each method's final run also started from larger moments, whose state is taken, with no further relaxation, if it's over 3 meV lower. Another magnetic order may be lower still.", "tests": "Our sums gave free electrons' exact conductance within 1% in one, two and three dimensions, but they can miscount at a node or a small gap, usually upwards, unless the mesh there is very fine. Several metals' bulk conductances are within about 1% of those that a second code, our DFT code, gave by another method, and CoSi's and CuAl2's within 3%. A finer mesh moved most tested bulks' by at most about 1%. In seven films, of Cu, Ru, Mo, NiAl, MoP, CoSi and NbAs, a cutoff of 600 eV, 5 Å more vacuum, denser k-points or a finer mesh for the bands moved r²SCAN's conductance by at most 1.1%, its excess energy by 0.4% and its work function by 0.03 eV (0.7%). ", "lab_check": "The conductance hasn't been checked against measurements. The work functions missed our check, on 24 clean faces of ten elements, in films of 1.5 nm or more, against Derry, Kern and Worth's recommended values (as arXiv:1902.07811 quotes them). On average r²SCAN's were 0.28 eV (5.9%) off, PBEsol's 0.20 eV (4.2%) and RPBE's 0.41 eV (8.7%), mostly too low, where our mark was 5%. Their changes between faces were 38 to 43% off, against a mark of 35%, though about 89% had the right sign.", "doubts": ["Some of these results are doubtful; see the notes after them."], "results": {"r²SCAN": {"ballistic_conductance_along": {"[11-1]": {"in_quanta_of_2e2_over_h_per_nm_of_width": 6.27, "per_area_of_the_cross_section_per_fOhm_m2": 0.425, "the_bulk's_per_fOhm_m2": 0.516, "over_the_bulk's": 0.825, "quanta_with_the_chemical_potential_shifted_by_eV": {"-0.2": 6.47, "-0.1": 6.41, "+0.1": 6.02, "+0.2": 5.74}, "percent_in_the_up_spin": 54, "conductivity_over_the_bulk's_if_all_states_had_one_lifetime": 0.53}, "[1-10]": {"in_quanta_of_2e2_over_h_per_nm_of_width": 4.72, "per_area_of_the_cross_section_per_fOhm_m2": 0.32, "the_bulk's_per_fOhm_m2": 0.494, "over_the_bulk's": 0.648, "quanta_with_the_chemical_potential_shifted_by_eV": {"-0.2": 5.9, "-0.1": 5.52, "+0.1": 4.74, "+0.2": 5.04}, "percent_in_the_up_spin": 45, "conductivity_over_the_bulk's_if_all_states_had_one_lifetime": 0.365}}, "density_of_states_at_the_chemical_potential_per_eV_and_atom_of_the_conductor": 0.479, "the_bulk's_density_of_states": 0.395, "work_function_eV": 4.16, "excess_energy_eV_per_atom": 0.278, "excess_energy_per_nominal_surface_J_m2": 1.63, "moments_in_the_atoms'_spheres_muB": {"least": -0.06, "most": 0.47, "sum": 0.82}}, "PBEsol": {"lengths_scaled_by": 0.999, "ballistic_conductance_along": {"[11-1]": {"in_quanta_of_2e2_over_h_per_nm_of_width": 6.88, "per_area_of_the_cross_section_per_fOhm_m2": 0.467, "the_bulk's_per_fOhm_m2": 0.514, "over_the_bulk's": 0.909, "quanta_with_the_chemical_potential_shifted_by_eV": {"-0.2": 7.16, "-0.1": 6.39, "+0.1": 7.39, "+0.2": 5.89}, "conductivity_over_the_bulk's_if_all_states_had_one_lifetime": 0.591}, "[1-10]": {"in_quanta_of_2e2_over_h_per_nm_of_width": 5.44, "per_area_of_the_cross_section_per_fOhm_m2": 0.369, "the_bulk's_per_fOhm_m2": 0.49, "over_the_bulk's": 0.754, "quanta_with_the_chemical_potential_shifted_by_eV": {"-0.2": 6.49, "-0.1": 5.41, "+0.1": 5.08, "+0.2": 5.18}, "conductivity_over_the_bulk's_if_all_states_had_one_lifetime": 0.43}}, "density_of_states_at_the_chemical_potential_per_eV_and_atom_of_the_conductor": 0.547, "the_bulk's_density_of_states": 0.424, "work_function_eV": 4.19, "excess_energy_eV_per_atom": 0.287, "excess_energy_per_nominal_surface_J_m2": 1.68, "moments_in_the_atoms'_spheres_muB": "none"}, "RPBE": {"lengths_scaled_by": 1.0133, "ballistic_conductance_along": {"[11-1]": {"in_quanta_of_2e2_over_h_per_nm_of_width": 6.8, "per_area_of_the_cross_section_per_fOhm_m2": 0.455, "the_bulk's_per_fOhm_m2": 0.503, "over_the_bulk's": 0.906, "quanta_with_the_chemical_potential_shifted_by_eV": {"-0.2": 7.33, "-0.1": 6.21, "+0.1": 7.35, "+0.2": 5.98}, "conductivity_over_the_bulk's_if_all_states_had_one_lifetime": 0.612}, "[1-10]": {"in_quanta_of_2e2_over_h_per_nm_of_width": 5.36, "per_area_of_the_cross_section_per_fOhm_m2": 0.359, "the_bulk's_per_fOhm_m2": 0.479, "over_the_bulk's": 0.749, "quanta_with_the_chemical_potential_shifted_by_eV": {"-0.2": 6.7, "-0.1": 5.46, "+0.1": 4.96, "+0.2": 5.0}, "conductivity_over_the_bulk's_if_all_states_had_one_lifetime": 0.432}}, "density_of_states_at_the_chemical_potential_per_eV_and_atom_of_the_conductor": 0.555, "the_bulk's_density_of_states": 0.438, "work_function_eV": 4.02, "excess_energy_eV_per_atom": 0.243, "excess_energy_per_nominal_surface_J_m2": 1.38, "moments_in_the_atoms'_spheres_muB": "none"}}, "agreement_on_the_conductance_per_area": {"[11-1]": {"range_across_methods_as_percent_of_their_mean": 9, "it_is": "below the bulk's in every method"}, "[1-10]": {"range_across_methods_as_percent_of_their_mean": 14, "it_is": "below the bulk's in every method"}}, "inside_the_film": {"about": "In r²SCAN. The shares of the conductance along [11-1] weigh each state by its projections on the atoms' spheres, which favour d orbitals.", "layers": 5, "spacings_of_the_top_layers_in_the_bulk_and_here_A": [[2.285, 2.28], [2.285, 2.291], [2.285, 2.291]], "percent_of_the_conductance_by_layer_from_the_top": [["Al3Ti", 25.5], ["Al3Ti", 17.0], ["Al3Ti", 15.0], ["Al3Ti", 17.0], ["Al3Ti", 25.5]]}, "structure_in_r²SCAN": {"repeat_A": [[5.0601, 0.0, 0.0], [0.0, 5.4056, 0.0]], "currents'_directions": {"[11-1]": [1.0, 0.0, 0.0], "[1-10]": [0.0, 1.0, 0.0]}, "atoms_A": [["Al", 1.786, 1.31, 7.487], ["Al", 1.786, 4.095, 7.487], ["Al", 4.188, 2.703, 7.394], ["Ti", 4.357, 0.0, 7.547], ["Al", 3.26, 4.061, 9.757], ["Al", 3.26, 1.345, 9.757], ["Al", 0.748, 0.0, 9.792], ["Ti", 0.718, 2.703, 9.728], ["Al", 4.703, 1.349, 12.05], ["Al", 4.703, 4.057, 12.05], ["Al", 2.173, 2.703, 12.05], ["Ti", 2.173, 0.0, 12.05], ["Al", 1.086, 4.061, 14.343], ["Al", 1.086, 1.345, 14.343], ["Al", 3.597, 0.0, 14.308], ["Ti", 3.628, 2.703, 14.372], ["Al", 2.559, 1.31, 16.613], ["Al", 2.559, 4.095, 16.613], ["Al", 0.158, 2.703, 16.706], ["Ti", -0.011, 0.0, 16.553]], "their_moments_muB": [0.0, 0.0, 0.0, 0.49, 0.0, 0.0, 0.0, -0.02, 0.0, 0.0, 0.0, -0.07, 0.0, 0.0, 0.0, -0.02, 0.0, 0.0, 0.0, 0.49]}, "notes_on_the_results": {"doubts": ["It has moments in r²SCAN, unlike the bulk in these runs. r²SCAN tends to overestimate a metal's moments, so they may be too large or spurious.", "The methods differ by over half on the largest moment, which is part of their spread."]}, "run_times": ["r²SCAN relaxation of a bulk crystal, in VASP, 2 runs (4 atoms): 65 to 144 s each on 16 vCPUs (AMD EPYC).", "r²SCAN bands of a bulk crystal, in VASP (4 atoms): 1,360 s on 32 vCPUs (Intel Xeon).", "PBEsol relaxation of a bulk crystal, in VASP, 2 runs (4 atoms): 24 to 29 s each on 16 vCPUs (AMD EPYC, Intel Xeon).", "PBEsol bands of a bulk crystal, in VASP (4 atoms): 480 s on 32 vCPUs (AMD EPYC).", "RPBE relaxation of a bulk crystal, in VASP, 2 runs (4 atoms): 26 to 50 s each on 16 vCPUs (AMD EPYC).", "RPBE bands of a bulk crystal, in VASP (4 atoms): 1,020 s on 32 vCPUs (AMD EPYC).", "PBEsol relaxation of a film, in VASP, 2 runs (20 atoms): 132 to 284 s each on 32 vCPUs (Intel Xeon).", "r²SCAN relaxation of a film, in VASP, 2 runs (20 atoms): 516 to 831 s each on 32 vCPUs (AMD EPYC).", "r²SCAN single point of a film, in VASP, 3 runs (20 atoms): 424 to 764 s each on 32 vCPUs (AMD EPYC).", "r²SCAN bands of a film, in VASP (20 atoms): 2,470 s on 32 vCPUs (Intel Xeon).", "r²SCAN single point of a bulk crystal, in VASP (4 atoms): 827 s on 16 vCPUs (AMD EPYC).", "PBEsol bands of a film, in VASP (20 atoms): 1,028 s on 32 vCPUs (AMD EPYC).", "PBEsol single point of a film, in VASP (20 atoms): 451 s on 32 vCPUs (AMD EPYC).", "PBEsol single point of a bulk crystal, in VASP (4 atoms): 248 s on 16 vCPUs (AMD EPYC).", "RPBE bands of a film, in VASP (20 atoms): 1,084 s on 32 vCPUs (Intel Xeon).", "RPBE single point of a film, in VASP (20 atoms): 488 s on 32 vCPUs (AMD EPYC).", "RPBE single point of a bulk crystal, in VASP (4 atoms): 174 s on 16 vCPUs (AMD EPYC)."]}